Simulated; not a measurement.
{"formula": "PtP2S6", "space_group": "C2", "property": "phonon spectrum", "method": {"name": "harmonic phonons by finite displacements in r²SCAN+rVV10", "program": "The DFT code for the forces and phonopy 4.13 for the dynamical matrices, with our own scripts for the force constants, their interpolation and the sums", "known_error": "In our tests of r²SCAN on insulators without moments, the highest optical frequency at Γ, without any longitudinal shift, was typically 1.3% from the measured one (91 crystals) and the entropy at 298 K 1.2% (62), with nine in ten within about 6 and 4%, but one soft polar mode was 30% too low. Those tests had phonopy's usual interpolation, and not this one, which hasn't been tested against measurement. It's least sure for the softest sound waves, which it can make too stiff or too soft, and so for the displacements, above all in layers, chains or molecules."}, "notes": ["The force constants are from frozen waves at 6 distinct wavevectors, on a superlattice that is at least 11 Å across.", "The LO–TO splitting is from Born charges and ε∞ found by perturbation theory with r²SCAN.", "The optical frequencies at Γ are without the shift of the longitudinal modes.", "The sums over the modes are given whether or not the crystal survives to each temperature, and leave out anharmonicity and thermal expansion.", "An instability between the calculated wavevectors could be missed, as could a weak one to a uniform strain.", "The Debye temperature is that of a Debye spectrum with the same mean frequency, and can lie far from the usual one, which rests on the sound waves.", "Wavevectors q are in the reciprocal axes of the conventional cell. After ≡ comes the shortest equivalent one.", "The values leave out spin–orbit coupling.", "The remaining notes are on the crystal's structure and ground state.", "The gap in r²SCAN+rVV10 is typically 20 to 30% too narrow, by our tests."], "caution": "Some of these results are doubtful; see the notes after them.", "values": {"has_imaginary_modes": false, "highest_frequency_cm-1": 601, "optical_frequencies_at_gamma_cm-1": [107, 111, 144, 156, 160, 176, 177, 192, 193, 222, 223, 296, 297, 311, 312, 313, 320, 382, 439, 558, 560, 583, 584, 590], "highest_longitudinal_frequency_at_gamma_cm-1": 601, "frequencies_at_zone_boundary_cm-1": {"q = (0, 0, 1/2)": [20, 24, 50, 108, 111, 147, 155, 159, 171, 175, 193, 194, 222, 223, 296, 298, 308, 311, 312, 325, 382, 439, 556, 562, 584, 585, 589], "q = (1, 0, 0) ≡ (0, 1, 0)": [55, 73, 101, 112, 137, 139, 147, 152, 167, 169, 179, 194, 231, 237, 280, 293, 307, 315, 318, 327, 379, 453, 556, 576, 578, 585, 597], "q = (1/2, 1/2, 0)": [60, 74, 102, 111, 139, 143, 143, 148, 163, 170, 179, 196, 230, 239, 281, 292, 305, 315, 320, 328, 378, 454, 556, 576, 580, 584, 596], "q = (1/2, 1/2, 1/2)": [63, 75, 99, 112, 133, 141, 145, 148, 165, 171, 181, 195, 228, 240, 277, 293, 309, 313, 321, 328, 380, 454, 558, 575, 581, 587, 591], "q = (1, 0, 1/2) ≡ (0, 1, 1/2)": [69, 76, 100, 111, 136, 140, 143, 146, 161, 171, 180, 197, 227, 242, 276, 295, 308, 315, 320, 328, 379, 455, 560, 577, 580, 585, 590]}, "dispersion_cm-1": {"(ζ, 0, 0)": {"ζ = 0": [0, 0, 0, 108, 111, 144, 156, 160, 176, 177, 193, 193, 222, 223, 297, 304, 312, 312, 313, 320, 382, 439, 558, 564, 583, 590, 596], "ζ = 1/2*": [60, 83, 100, 109, 135, 137, 146, 154, 162, 173, 178, 197, 225, 243, 281, 293, 305, 313, 322, 327, 377, 454, 559, 574, 582, 584, 593], "ζ = 1": [55, 73, 101, 112, 137, 139, 147, 152, 167, 169, 179, 194, 231, 237, 280, 293, 307, 315, 318, 327, 379, 453, 556, 576, 578, 585, 597]}, "(0, ζ, 0)": {"ζ = 0": [0, 0, 0, 107, 112, 144, 156, 160, 176, 177, 192, 194, 222, 224, 297, 303, 311, 313, 314, 320, 382, 439, 560, 563, 583, 584, 601], "ζ = 1/2*": [32, 53, 81, 119, 124, 132, 149, 157, 170, 176, 187, 194, 228, 228, 289, 296, 308, 312, 318, 323, 381, 446, 560, 570, 580, 584, 598], "ζ = 1": [55, 73, 101, 112, 137, 139, 147, 152, 167, 169, 179, 194, 231, 237, 280, 293, 307, 315, 318, 327, 379, 453, 556, 576, 578, 585, 597]}, "(0, 0, ζ)": {"ζ = 0": [0, 0, 0, 108, 111, 145, 156, 160, 177, 177, 192, 193, 222, 223, 297, 297, 311, 312, 313, 323, 382, 439, 558, 560, 583, 584, 590], "ζ = 1/4*": [15, 18, 36, 107, 111, 146, 157, 158, 174, 176, 193, 193, 222, 223, 296, 298, 310, 311, 312, 324, 382, 439, 557, 561, 583, 585, 589], "ζ = 1/2": [20, 24, 50, 108, 111, 147, 155, 159, 171, 175, 193, 194, 222, 223, 296, 298, 308, 311, 312, 325, 382, 439, 556, 562, 584, 585, 589]}}, "density_of_states": {"bin_width_cm-1": 40, "percent_of_modes": [1, 6, 8, 14, 15, 6, 3, 15, 6, 4, 0, 4, 0, 2, 16]}, "mean_frequency_cm-1": 283, "mean_frequency_by_element_cm-1": {"Pt": 135, "P": 413, "S": 264}, "debye_temperature_of_the_mean_frequency_K": 542, "widest_gap_cm-1": 99, "branch_groups": [{"branches": 12, "range_cm-1": [0, 197], "kinetic_energy_percent": {"S": 65, "Pt": 22, "P": 13}}, {"branches": 2, "range_cm-1": [222, 248], "kinetic_energy_percent": {"S": 70, "P": 29}}, {"branches": 6, "range_cm-1": [275, 328], "kinetic_energy_percent": {"S": 90}}, {"branches": 1, "range_cm-1": [375, 383], "kinetic_energy_percent": {"S": 87, "P": 13}}, {"branches": 1, "range_cm-1": [439, 457], "kinetic_energy_percent": {"S": 74, "P": 25}}, {"branches": 5, "range_cm-1": [556, 601], "kinetic_energy_percent": {"P": 65, "S": 35}}], "zero_point_energy_meV_per_atom": 52.6, "vibrational_free_energy_meV_per_atom": {"50 K": 52, "100 K": 50, "200 K": 37, "298 K": 16, "600 K": -88, "1000 K": -283}, "vibrational_entropy_J_per_K_mol_atoms": {"50 K": 2.1, "100 K": 7.1, "200 K": 16.9, "298 K": 24.6, "600 K": 40.3, "1000 K": 52.7}, "isochoric_heat_capacity_J_per_K_mol_atoms": {"50 K": 4.2, "100 K": 10.5, "200 K": 17.6, "298 K": 20.8, "600 K": 23.7, "1000 K": 24.5}, "isochoric_specific_heat_at_298_K_J_per_g_K": 0.417, "mean_on_site_force_constant_N_per_m": {"Pt": 286, "P": 380, "S": 169}, "rms_displacement_along_one_axis_at_298_K_Å": {"Pt": 0.082, "P": 0.089, "S": 0.104}, "rms_displacement_along_one_axis_at_0_K_Å": {"Pt": 0.031, "P": 0.045, "S": 0.053}, "rms_displacement_by_axis_at_298_K_Å": {"Pt": {"a": 0.072, "b": 0.073, "c": 0.096}, "P": {"a": 0.081, "b": 0.082, "c": 0.1}, "S": {"a": 0.095, "b": 0.096, "c": 0.118}}}, "structure": {"cell": {"a": 5.784, "b": 10.016, "c": 6.705, "beta": 106.22}, "sites": [["Pt", "2a", 0, 0, 0], ["P", "4c", 0.0548, 0.6667, 0.1679], ["S", "4c", 0.2378, 0.8411, 0.2447], ["S", "4c", 0.2372, 0.1596, 0.2427], ["S", "4c", 0.2398, -0.0002, 0.7568]], "relaxed_in": "r²SCAN+rVV10", "starting_structure": "a calculated one from the Alexandria database"}, "ground_state": {"method": "r²SCAN+rVV10", "program": "dft", "energy_above_hull_meV_per_atom": 8, "magnetic_order": "none"}, "notes_on_the_results": {"notes": ["For the interpolation, each force constant, apart from the dipoles' part, which is summed by Ewald's method, is shared among its pair's periodic images, with weights that fall as the seventh power of their distance, and the shares are then adjusted to meet Born and Huang's conditions of rotational invariance and zero stress. That leaves the modes at the superlattice's own wavevectors as they were calculated.", "The zone's boundary is listed only where a wave doubles the cell. The softest mode there has 44% of its kinetic energy on Pt, 42% on S and 13% on P, and moves the atoms mostly along b.", "The displacements are rough, since they rest on long waves that slide layers, chains or molecules past one another.", "The dispersion's lines are in the reciprocal axes of the conventional cell, and run from Γ up to the wave that doubles the primitive cell. A point with * is interpolated, which is least sure for the lowest branches, and can make a real mode imaginary, or an imaginary one real. At ζ = 0 the longitudinal modes have their shift for that direction."]}, "run_times": {"this_property": ["r²SCAN+rVV10 single point (9 atoms, 128 k-points): 14 s on 4 vCPUs (AMD EPYC).", "r²SCAN+rVV10 single point, 124 runs: from 6 s (9 atoms, 128 k-points) to 17 s (18 atoms, 64 k-points) on 16 vCPUs (AMD EPYC), summing to 22 min.", "r²SCAN DFPT permittivity and Born charges with their ground state (9 atoms, 108 k-points, further k-points of its own for the field's response): 27 s on 16 vCPUs (AMD EPYC).", "phonopy, phonon spectrum and thermal properties from given force constants (9 atoms): 3 s on 4 vCPUs (AMD EPYC).", "phonopy, phonon spectrum and thermal properties from given force constants (9 atoms): 22 s on 1 vCPU (Intel Xeon).", "phonopy, phonon density of states from given force constants (9 atoms): 8 s on 1 vCPU (Intel Xeon).", "phonopy, phonon dispersion from given force constants (9 atoms): 1 s on 1 vCPU (Intel Xeon).", "Together these used 6.1 vCPU-hours."]}}